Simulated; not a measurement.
{"formula": "Ru2TaGe", "space_group": "I4/mmm", "property": "relaxed structure and formation energy", "method": {"name": "r²SCAN", "program": "dft", "known_error": "On alloys and other crystals with few anions or none in our tests, it missed measured formation enthalpies by 0.05 eV per atom and volumes by 1.5% on average. Its competing phases and elements may have used any of our builds. Put on one zero, their energies agreed within 0.13 meV per atom in nine of ten, but about one magnetic run in fifty ended in another state."}, "notes": ["A learned potential took the relaxation's first steps, and DFT finished it. No distortion of lower symmetry was looked for, except any that an order of spins or orbitals brings, so the crystal may be unstable against one.", "The values with spin–orbit coupling rest on a further run, with no atom moved. All the others leave it out.", "The hull is built from a list of measured and predicted phases of these elements, in the same method. Most of those were relaxed by a learned potential and then loosely by DFT, which in a few left the potential's cell as it was.", "In our tests the cohesive energies of 22 transition metals missed by 0.4 eV per atom on average, and a compound carries its elements' errors in proportion.", "The states at the Fermi level are averaged over about 0.1 eV.", "The formation energy is relative to hcp Ru, bcc Ta and diamond Ge."], "values": {"formation_energy_eV_per_atom": -0.4, "energy_above_hull_meV_per_atom": 33, "cohesive_energy_eV_per_atom": 6.51, "band_gap_eV": 0.0, "states_at_fermi_level_per_eV_per_atom": 0.34, "unenhanced_sommerfeld_coefficient_mJ_per_K2_per_mol_of_atoms": 0.79, "density_g_per_cm3": 12.91, "volume_Å3_per_atom": 14.65, "magnetic_order": "none", "formation_energy_with_spin_orbit_eV_per_atom": -0.401, "band_gap_with_spin_orbit_eV": 0.0, "states_at_fermi_level_with_spin_orbit_per_eV_per_atom": 0.34, "dimensions_of_bonding": 3, "is_polar": false, "nearest_neighbours_Å": {"Ru–Ge": 2.68, "Ru–Ta": 2.68}, "neighbours": {"Ru": "4 Ta at 2.68 Å, 4 Ge at 2.68 Å and 4 Ru at 2.93 Å [cuboctahedron]", "Ta": "8 Ru at 2.68 Å and 4 Ge at 2.93 Å [cuboctahedron]", "Ge": "8 Ru at 2.68 Å and 4 Ta at 2.93 Å [cuboctahedron]"}, "lowest_mixture_of_other_formulas": [{"formula": "Ta2Ru3Ge2", "space_group": "R3m", "share_of_atoms": 0.547, "formation_energy_eV_per_atom": -0.469, "structure_is_from": "OQMD"}, {"formula": "Ta2Ru5Ge", "space_group": "Pbam", "share_of_atoms": 0.375, "formation_energy_eV_per_atom": -0.403, "structure_is_from": "Alexandria"}, {"formula": "Ru2Ge3", "space_group": "Pbcn", "share_of_atoms": 0.078, "formation_energy_eV_per_atom": -0.326, "structure_is_from": "the Materials Project"}], "energy_above_that_mixture_meV_per_atom": 33}, "structure": {"cell": {"a": 4.149, "c": 6.809}, "sites": [["Ru", "4d", 0, 0.5, 0.25], ["Ta", "2a", 0, 0, 0], ["Ge", "2b", 0, 0, 0.5]], "relaxed_in": "r²SCAN", "before_relaxation": {"source": "a calculated one from the Open Quantum Materials Database", "space_group": "I4/mmm", "cell": {"a": 4.177, "c": 6.869}, "sites": [["Ru", "4d", 0, 0.5, 0.25], ["Ta", "2a", 0, 0, 0], ["Ge", "2b", 0, 0, 0.5]]}}, "notes_on_the_results": {"notes": ["Another structure of this formula, one from the Materials Project in space group I4/mmm too but with its atoms arranged differently, lies 44 meV per atom above the crystal.", "The relaxed crystal is itself among the listed phases, one from OQMD.", "No lower state came from starting with parallel spins. The first, coarse run had moments, which died in the relaxation."]}, "run_times": {"relaxation_and_ground_state": ["The learned potential PET-MAD, first guess at the structure, which DFT may not use (4 atoms): 11 s on 4 vCPUs (AMD EPYC).", "r²SCAN single point, 4 runs (4 atoms): from 5 s (600 k-points, light settings) to 8 s (144 k-points, spin-polarised) on 4 vCPUs (AMD EPYC), summing to 27 s.", "r²SCAN relaxation, 2 runs (4 atoms, 9×9×9 k-mesh, spin-polarised, 5 steps): 15 to 16 s each on 4 vCPUs (AMD EPYC).", "r²SCAN relaxation (4 atoms, 3,888 k-points, 4 steps): 9 s on 16 vCPUs (AMD EPYC).", "r²SCAN single point with band energies (4 atoms, 800 k-points, bands at 301 k-points): 11 s on 4 vCPUs (AMD EPYC).", "r²SCAN single point with density of states (4 atoms, 14×14×14 k-mesh): 15 s on 4 vCPUs (AMD EPYC).", "r²SCAN+SOC single point with density of states (4 atoms, 14×14×14 k-mesh): 17 s on 16 vCPUs (AMD EPYC).", "Together these used 13 vCPU-minutes."]}}